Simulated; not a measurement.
{"formula": "Ba7Ga4Ge9", "space_group": "Fmm2", "property": "electric field gradients and quadrupole couplings", "method": {"name": "r²SCAN", "program": "dft", "known_error": "In our tests on 74 crystals, 83 quadrupole couplings of various elements lay typically 10% from the measured ones, and within 25% four times in five, though small ones can be far off."}, "notes": ["The gradients are for atoms at rest. Vzz is the tensor's principal value of largest size. A coupling is the size of eQVzz/h, for the isotope's tabulated quadrupole moment Q (Stone, IAEA, INDC(NDS)-0833, 2021). A site's number counts its element's sites in the structure's order."], "caution": "Some of these results are doubtful; see the notes after them.", "values": {"sites": {"Ba1": {"Vzz_1e21_V_per_m2": 8.39, "asymmetry": 0.01, "isotope": "137Ba", "quadrupole_coupling_size_MHz": 47.9, "highest_NQR_line_MHz": 23.9}, "Ba2": {"Vzz_1e21_V_per_m2": -2.12, "asymmetry": 0.35, "isotope": "137Ba", "quadrupole_coupling_size_MHz": 12.1, "highest_NQR_line_MHz": 6.17}, "Ba3": {"Vzz_1e21_V_per_m2": -3.29, "asymmetry": 0.27, "isotope": "137Ba", "quadrupole_coupling_size_MHz": 18.8, "highest_NQR_line_MHz": 9.52}, "Ga1": {"Vzz_1e21_V_per_m2": 2.11, "asymmetry": 0.42, "Vzz_axis": "at 89° to its shortest bond (to Ge)", "isotope": "69Ga", "quadrupole_coupling_size_MHz": 8.72, "highest_NQR_line_MHz": 4.49}, "Ga2": {"Vzz_1e21_V_per_m2": 5.18, "asymmetry": 0.63, "Vzz_axis": "along a", "isotope": "69Ga", "quadrupole_coupling_size_MHz": 21.4, "highest_NQR_line_MHz": 11.4}, "Ge1": {"Vzz_1e21_V_per_m2": 6.45, "asymmetry": 0.81, "isotope": "73Ge", "quadrupole_coupling_size_MHz": 30.6, "highest_NQR_line_MHz": 4.81}, "Ge2": {"Vzz_1e21_V_per_m2": 12.1, "asymmetry": 0.6, "isotope": "73Ge", "quadrupole_coupling_size_MHz": 57.3, "highest_NQR_line_MHz": 9.26}, "Ge3": {"Vzz_1e21_V_per_m2": 9.91, "asymmetry": 0.75, "isotope": "73Ge", "quadrupole_coupling_size_MHz": 47.0, "highest_NQR_line_MHz": 7.45}, "Ge4": {"Vzz_1e21_V_per_m2": -9.95, "asymmetry": 0.83, "isotope": "73Ge", "quadrupole_coupling_size_MHz": 47.2, "highest_NQR_line_MHz": 7.41}, "Ge5": {"Vzz_1e21_V_per_m2": 6.6, "asymmetry": 0.9, "isotope": "73Ge", "quadrupole_coupling_size_MHz": 31.3, "highest_NQR_line_MHz": 4.86}}}, "structure": {"cell": {"a": 10.32, "b": 25.84, "c": 8.626}, "sites": [["Ba", "4a", 0, 0, 0], ["Ba", "8b", 0.25, 0.25, 0.0811], ["Ba", "16e", 0.2252, 0.1028, 0.3366], ["Ga", "8c", 0, 0.0621, 0.64], ["Ga", "8c", 0, 0.2015, 0.8386], ["Ge", "4a", 0, 0, 0.3963], ["Ge", "8c", 0, 0.1455, 0.0693], ["Ge", "8c", 0, 0.1562, 0.5894], ["Ge", "8c", 0, 0.203, 0.3224], ["Ge", "8d", 0.1881, 0, 0.6067]], "relaxed_in": "r²SCAN", "starting_structure": "a guess, made by putting other elements into another crystal's structure, and relaxing or resizing it with learned potentials"}, "ground_state": {"method": "r²SCAN", "program": "dft", "energy_above_hull_meV_per_atom": 2, "magnetic_order": "none"}, "notes_on_the_results": {"notes": ["By Löwdin's projections, Ga1's p orbital along the axis of Vzz holds 0.72 electrons, and the two across it 0.69 each on average; Ga2's p orbital along the axis of Vzz holds 0.74 electrons, and the two across it 0.71 each on average. These counts move charge from anions to cations, so they compare only between sites with like neighbours, and to about 0.03 electron. In our tests an imbalance of under 0.2 electron followed the gradient poorly.", "At Ba1, Ba2, Ba3, Ge1, Ge2, Ge3, Ge4 and Ge5, a coarser mesh of k-points may change the gradient by up to a quarter, or by 0.04 × 10²¹ V/m² where it is small.", "Where the asymmetry is near 1, Vzz's sign and axis say little."]}, "run_times": {"this_property": ["r²SCAN single point with electric field gradients, 2 runs (20 atoms): 35 s (160 k-points) and 45 s (320 k-points) on 16 vCPUs (AMD EPYC).", "r²SCAN single point (20 atoms, 160 k-points): 43 s on 16 vCPUs (AMD EPYC).", "Together these used 33 vCPU-minutes."]}}